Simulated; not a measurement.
{"property": "migration barrier of a dopant or an impurity", "host": "Sc2O3", "host_structure": "bixbyite", "guest": "Pt", "defect": "interstitial Pt", "charge": 0, "unpaired_electrons": 0, "choice_of_charge": "A rough first look in r²SCAN tried the charges +2, +1 and 0. This one was taken as the lowest of those over part of the gap. It needn't be the stable one at a given Fermi level.", "definition": "The highest point of the lowest path that was found on which the guest can travel without end in at least one direction, counted from the defect's lowest form (a form is a relaxed local minimum), at a fixed charge and spin. As for diffusion in equilibrium, the path needn't pass through that form, though a guest that starts there has to get out of it first. The guest may take a host atom's site while that atom stays beside it (within 3.3 Å for the lowest form, unless the path has a lower one, and about 4.7 Å on the way, or 0.3 Å more in the larger cell). It leaves out the energy to form the defect, and any trapping at others.", "method": "Plane-wave PAW DFT in our DFT code, on the host's r²SCAN lattice, with the supercell fixed and all atoms free. Forms were relaxed from many starts and joined by climbing-image elastic bands, in r²SCAN at 420 eV, in 80 sites with one mean-value k-point. The search then went on from its low forms and hops in 320 sites with the Γ point. In all it took 131 relaxations and 68 bands in r²SCAN. r²SCAN's barrier is from single points on the deciding structures, at 520 eV with one mean-value k-point. HSE06's adds to each of those the change from r²SCAN to HSE06 in the 80-site cell, where both relaxed the forms and the bands. HSE06 had no search of its own. The barrier has no spin polarisation. Single points at 420 eV, with the searches' k-points, then tested the lowest form and the highest saddle against r²SCAN's triplet and, if that lay under 2.5 eV above, against a start with opposite spins. Warnings about magnetism can come from those. There is no zero-point, thermal, spin–orbit or added dispersion term.", "known_errors": "Against measured barriers of interstitials, r²SCAN missed 13 in covalent semiconductors, mostly silicon, by 0.11 eV on average (at worst 0.75 too low); 5 of H, Li and He in TiO₂, SnO₂ and In₂O₃ by 0.42 eV on average (at worst 1.15 too low); and 10 loosely measured ones, most in nitrides, by 0.43 eV on average (at worst 1.15 too low). HSE06 did about as well. None was of a halogen or in HfO₂, ZrO₂ or Al₂O₃, and a measured barrier can include trapping or be along a harder direction. The search can miss a lower form or path. A second one, with other random starts and twice the effort, moved 3 of 97 barriers by over 0.1 eV. VASP, on the same structures, came within 0.02 eV of 18 r²SCAN barriers of closed-shell defects in hosts with a gap, on average, and 0.11 at worst.", "migration_barrier_eV": {"r2SCAN": 1.18, "HSE06": 1.13}, "r2SCAN_barrier_is_for_travel": "in all three dimensions", "directions": {"about": "These are r²SCAN's as relaxed, and those by extent count from form A. Directions and planes are in the conventional cell, and stand for their equivalents, which together may span more dimensions than one path does. All but the lowest had a lighter search, and so are upper bounds.", "r2SCAN_barriers_by_extent_of_travel_eV": {"in all three dimensions": 1.18}}, "path": {"about": "Structures and energies here are r²SCAN's as relaxed, before the final single points, and energies count from form A. A letter stands for all of a form's copies by symmetry, and a hop may be taken either way. Up to five of the lowest forms are listed, with those on the path. Other atoms than those named may lie well off their sites.", "forms": {"A": {"r2SCAN_energy_eV": 0.0, "is": "Pt between the sites. Nearest to the guest are 2 O at 1.99 to 2.04 Å, 1 Sc at 2.38 Å and 1 O at 2.41 Å."}, "B": {"r2SCAN_energy_eV": 0.14, "is": "Pt between the sites. Nearest to the guest are 2 O at 1.92 Å and 1 Sc at 2.37 Å."}, "C": {"r2SCAN_energy_eV": 0.23, "is": "Pt between the sites. Nearest to the guest are 2 O at 1.96 to 2.04 Å, 1 Sc at 2.36 Å and 1 O at 2.36 Å."}, "D": {"r2SCAN_energy_eV": 0.45, "is": "Pt between the sites. Nearest to the guest are 2 O at 1.99 to 2.04 Å and 1 Sc at 2.34 Å."}, "E": {"r2SCAN_energy_eV": 0.83, "is": "Pt between the sites. Nearest to the guest are 3 O at 2.14 to 2.16 Å and 3 Sc at 2.46 to 2.47 Å."}}, "hops": [{"hop": 1, "between": ["A", "B"], "largest_moves": "Pt by 1.1 Å", "r2SCAN_energies_along_it_eV": [0.0, 0.35, 1.18, 0.46, 0.14], "is_the_highest": true, "its_moments_or_occupations_change_on_the_way": true}, {"hop": 2, "between": ["A", "A"], "largest_moves": "Pt by 1.6 Å", "r2SCAN_energies_along_it_eV": [0.0, 0.13, 0.84, 0.27, 0.07, 0.0]}], "a_sequence_of_hops_that_repeats": [1, 1, 2], "at_the_highest_saddle": "Nearest to the guest are 3 O at 1.97 to 2.20 Å."}, "r2SCAN_as_relaxed_by_sites_in_the_supercell_eV": {"80": 1.19, "320": 1.18, "80, for the larger cell's form and saddle": 1.19}, "structures": {"about": "The cells are the host's r²SCAN ones. The atoms are those within 4.5 Å of the guest, in Å from it, as r²SCAN relaxed them. The saddle needn't lie beside the lowest form.", "space_group": "Ia-3 (206)", "conventional_cell_ang": [[9.835, 0.0, 0.0], [0.0, 9.835, 0.0], [0.0, 0.0, 9.835]], "supercell_ang": [[-9.835, 9.835, 9.835], [9.835, -9.835, 9.835], [9.835, 9.835, -9.835]], "lowest_form": ["Pt 0.00 0.00 0.00", "O -1.65 -1.10 -0.18", "O 1.29 1.57 0.19", "Sc -0.71 0.79 2.12", "O 0.52 -0.95 -2.16", "Sc 2.16 0.45 -1.39", "O -1.75 1.94 0.67", "Sc -0.37 2.56 -0.92", "Sc -0.40 -2.53 -1.01", "O 0.82 -0.89 2.61", "Sc -2.91 0.49 -0.62", "O -1.84 1.43 -2.12", "O 3.17 -0.49 0.20", "O 0.90 1.82 -2.49", "O 0.87 -3.12 0.59", "Sc 2.32 -1.94 1.50", "Sc -0.42 0.44 -3.40", "O -1.95 -0.58 2.86", "Sc -2.55 -2.08 1.49", "O 0.66 1.88 3.06", "Sc 1.78 2.99 1.57", "O -1.79 -3.66 0.23", "O 0.53 4.11 0.16", "O 3.25 -0.96 -2.50", "O -4.08 -0.93 0.61", "Sc 2.08 0.45 3.67", "O 1.00 -3.61 -2.14", "Sc 1.70 -2.03 -3.44", "O -1.71 -3.15 -2.51", "Sc -0.43 -1.71 4.02"], "highest_saddle": ["Pt 0.00 0.00 0.00", "O -0.82 -1.67 -0.66", "O 1.78 0.78 -0.64", "O -0.58 1.22 1.74", "Sc 0.50 -0.41 -2.40", "Sc -2.29 -0.63 0.73", "Sc 0.97 2.29 0.71", "Sc 0.49 -0.36 2.77", "O -1.08 -1.69 2.11", "O 1.67 -1.82 1.64", "Sc 0.13 -2.91 0.69", "Sc 2.97 -0.37 0.67", "O 2.07 0.94 2.07", "O -2.98 0.82 -0.73", "O -0.64 3.19 -0.28", "O -1.06 0.89 -2.96", "Sc -1.93 2.35 -1.77", "Sc -2.07 -2.60 -1.89", "O 1.67 1.00 -3.38", "O -0.70 -1.80 -3.40", "O -3.42 -1.90 -0.38", "O 2.03 -1.70 -2.92", "Sc 3.02 1.78 -1.84", "O -3.40 0.56 1.98", "O 2.07 3.36 -0.76", "Sc -1.98 1.74 3.13", "O 1.63 -3.93 -0.30", "O 3.87 -1.67 -0.74", "O -1.08 -4.13 -0.78", "O -0.59 0.54 4.31", "O 4.31 1.01 -0.30"]}, "warnings_in_any_run_including_those_set_aside": {"cutoff_below_recommended": "The cutoff of 420 eV is below the recommended 500 eV.", "changed_orbitals": "An atom's p, d or f electrons moved to other orbitals or atoms between two SCF runs.", "neb_electronic_states": "The barrier may be based on energies from two different electronic states.", "neb_end_point": "The first end point is at least 0.741 eV higher than another geometry on the same side of the energy maximum, so the barrier from this end point is underestimated.", "barrier_in_doubt": "The path is highest at an end point, so it has no barrier, to the accuracy of force_tolerance.", "lost_moment": "An atom or the cell lost its initial magnetic moment."}, "run_times": ["a first look at one charge, with several r²SCAN relaxations side by side, in our DFT code (81 atoms): 249 s on 16 vCPUs (AMD EPYC).", "a stretch of the search, which is many r²SCAN relaxations and elastic bands, in our DFT code, 3 runs (81 to 321 atoms): 374 to 6,445 s each on 16 vCPUs (AMD EPYC).", "r²SCAN single point, in our DFT code, 2 runs (81 atoms): 19 to 20 s each on 16 vCPUs (AMD EPYC).", "r²SCAN single point, at the higher cutoff and on the finer mesh, in our DFT code, 3 runs (321 atoms): 152 to 179 s each on 16 vCPUs (AMD EPYC).", "relaxations in r²SCAN and then in HSE06, in our DFT code, 2 runs (81 atoms): 79 to 80 s each on 16 vCPUs (AMD EPYC).", "elastic bands in r²SCAN and then in HSE06, with their ends' relaxations, in our DFT code (81 atoms): 271 s on 16 vCPUs (AMD EPYC).", "HSE06 single point, in our DFT code (81 atoms): 55 s on 16 vCPUs (AMD EPYC).", "r²SCAN single points that test a closed shell against spin-polarised states, in our DFT code (321 atoms): 472 s on 16 vCPUs (AMD EPYC).", "r²SCAN and HSE06 single points that test a closed shell against spin-polarised states, in our DFT code, 2 runs (81 atoms): 186 to 217 s each on 16 vCPUs (AMD EPYC)."]}